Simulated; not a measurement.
{"step": "CH3C(O)O* + O* → CH2C(O)O* + OH*", "face": "Pt(111)", "about": "Part of a network of reactions for the thermal atomic layer deposition of Pt on itself. The slab was cut from the crystal at rev-vdW-DF2's lattice (a = 3.954 Å), and is 6.8 Å thick, with its lowest 50% of atoms held. In rev-vdW-DF2's tests of this slab with Cl, CO and an adatom, a finer k-mesh than the energies' moved an energy of adsorption by up to 0.02 eV (1.5%), a wider cell (where the site was the same) by 0.03 eV (1.7%), and more held layers by 0.04 eV (2.7%), where the percentages are of those energies' mean size.", "method": "Plane-wave PAW DFT in our DFT code. rev-vdW-DF2 made the structures and vibrations, from starts that learned potentials proposed, and r²SCAN+rVV10, optB88-vdW and RPBE are single points on those structures. optB88-vdW is close kin to rev-vdW-DF2, so their agreement shows little, and RPBE has no dispersion, so it binds large fragments too weakly. A star marks what is adsorbed. Each fragment is alone in its cell on a clean face, where a film that grows is crowded and rough. Energies are electronic, with no zero-point energy unless they say so. The slab is Pt76, with its lowest 38 atoms held, in a cell of 1.29 nm² by 25 Å, with a dipole correction. Its k-mesh is 2×2 shifted for structures and 3×3 shifted for energies, which are extrapolated from a Gaussian smearing of 0.2 eV. Each energy had a search for lower electronic states. rev-vdW-DF2's also tested for a magnet, and the other methods have spin only where it found one. Wavenumbers are with the slab held still, so by the reduced mass the stretch of a bond to one of its atoms is too low, by up to about half where that atom is much the lighter. Reactants and products are each at their lowest found, and apart, from runs that aren't among those timed here. Atoms count as bonded within 1.22 times the sum of their covalent radii plus 0.1 Å, and hollows of different stacking aren't told apart.", "search": "The learned potential PET-MAD began 18 scans and 40 guesses with the bonds half made, and refined the lowest, which it also tried at 24 other places. Another learned potential climbed from 32 copies of the lowest tops. DFT tried 3 of the lowest paths, and a lower one may exist. Moves between sites and conformers are taken to be faster than the step. One calculator jumped between all these structures, which is the likely cause of any warning on its trajectory's energy.", "known_errors": ["Against 15 barriers of small molecules on Ru, Rh, Ir and NiAl, derived from measurements (three are those of functionals that match molecular beams, one of them RPBE), the mean absolute error was 0.41 eV (46% of the mean size) in rev-vdW-DF2, 0.50 (55%) in r²SCAN+rVV10, 0.35 (39%) in optB88-vdW and 0.16 (18%) in RPBE. On average rev-vdW-DF2 put the 7 from the gas 0.56 eV (77%) too low, the 5 splittings on the surface 0.29 eV (31%) too low and the 3 recombinations 0.28 eV (22%) too high. In rev-vdW-DF2, 29 differences between them of over 0.2 eV (0.87 on average) were 58% off, and 86% had the right sign. So rev-vdW-DF2 missed our pass mark (0.2 eV and 25%, with differences under 50% off and 85% right in sign). RPBE met it. Trends between faces are barely tested. No measured case had a halogen, a precursor or a large ligand, or was on Mo or a silicide.", "A random 162 steps were searched again on PET-MAD alone, about three times as hard and from another seed. In rev-vdW-DF2 its top was over 0.1 eV lower (about 14% of a typical barrier) in 24, and that much higher in 11. Only 10 of the lower ones were converged saddles that lead to the products, and those were at most 0.5 eV lower.", "As a test of the program alone, VASP made r²SCAN+rVV10 single points on the same structures for 1099 steps of smaller fragments without spin. Its barriers differed from our DFT code's by a mean 0.004 eV (0.6% of their mean size), and by at most 0.03."], "outcome": "The top is a saddle that was converged on DFT's forces, with a negative curvature along its mode. DFT relaxations from its two sides gave the structures before and after it. Those could stop at 0.05 eV/Å, so either may be a shelf and no true minimum.", "top_above_the_reactants_eV": {"rev-vdW-DF2": 1.82, "r²SCAN+rVV10": 1.92, "optB88-vdW": 1.84, "RPBE": 2.04, "range": "0.22 eV, 12% of their mean size (0.10 eV without RPBE)"}, "reaction_energy_eV": {"rev-vdW-DF2": 0.63, "r²SCAN+rVV10": 0.55, "optB88-vdW": 0.68, "RPBE": 0.94, "range": "0.39 eV, 56% of their mean size (0.13 eV without RPBE)", "signs": "agree"}, "rates": {"about": "By transition-state theory, at kT/h over the highest in free energy of the top and the two sides, with no tunnelling, diffusion or count of equivalent paths. Where two fragments meet, a constant is per site, and is to be multiplied by both coverages. The adsorbate's atoms vibrate harmonically on a rigid slab, with imaginary modes and those under 50 cm⁻¹ raised to that, which understates the entropy of what is loosely bound.", "°C": [200, 300, 400], "forward": {"rev-vdW-DF2_zero_point_change_to_the_top_eV": -0.17, "rev-vdW-DF2_prefactor_over_the_top_at_300_°C_per_s": "9.6e+11", "log10_rate_constant_per_s": {"rev-vdW-DF2": [-5.5, -2.5, -0.3], "r²SCAN+rVV10": [-6.6, -3.3, -1.0], "optB88-vdW": [-5.8, -2.6, -0.4], "RPBE": [-7.9, -4.4, -1.9], "range": [2.4, 1.9, 1.6], "range_without_RPBE": [1.1, 0.8, 0.7]}}, "backward": {"rev-vdW-DF2_zero_point_change_to_the_top_eV": -0.15, "rev-vdW-DF2_prefactor_over_the_top_at_300_°C_per_s": "8.6e+12", "log10_rate_constant_per_s": {"rev-vdW-DF2": [1.9, 3.8, 5.2], "r²SCAN+rVV10": [-0.1, 2.2, 3.8], "optB88-vdW": [2.2, 4.1, 5.4], "RPBE": [2.8, 4.6, 5.9], "range": [2.9, 2.4, 2.1], "range_without_RPBE": [2.3, 1.9, 1.6]}}}, "in_rev-vdW-DF2": {"apart": {"CH3C(O)O*": "O to 1 Pt (×2)", "O*": "O to 3 Pt", "CH2C(O)O*": "C to 1 Pt; O to 1 Pt (×2)", "OH*": "O to 2 Pt"}, "along_the_path": {"before": {"eV_against_the_top_on_the_structures_mesh": -1.81, "parting_C1–H4_Å": 1.1, "forming_H4–O8_Å": 4.01, "bonded": "O to 1 Pt (×2); O to 3 Pt"}, "top": {"eV_against_the_top_on_the_structures_mesh": 0.0, "parting_C1–H4_Å": 1.53, "forming_H4–O8_Å": 1.14, "bonded": "O to 1 Pt (×2); O to 2 Pt"}, "after": {"eV_against_the_top_on_the_structures_mesh": -0.88, "parting_C1–H4_Å": 2.26, "forming_H4–O8_Å": 0.98, "bonded": "C to 1 Pt; O to 1 Pt (×2); O to 2 Pt"}}, "at_the_top": {"bonds_to_the_slab_Å": {"O6–Pt(s)": [2.06], "O7–Pt(s)": [2.09], "O8–Pt(s)": [2.07, 2.1]}, "own_bonds_Å": {"C1–H2": 1.09, "C1–H3": 1.09, "C1–C5": 1.43, "C5–O6": 1.31, "C5–O7": 1.31, "H4–O8": 1.14}, "bader_charge_e": -1.08, "bader_charges_e": {"C1": -0.14, "H2": 0.06, "H3": 0.05, "H4": 0.45, "C5": 1.34, "O6": -1.01, "O7": -1.01, "O8": -0.84}, "work_function_eV": {"clean": 5.95, "with_it": 5.84}, "d_band_centre_of_the_bonded_atoms_when_clean_eV": -2.18, "largest_move_of_a_slab_atom_Å": 0.19, "wavenumbers_cm-1": "982i 87 106 134 146 276 298 335 370 501 514 611 658 688 949 982 1012 1126 1202 1263 1291 1421 3032 3129", "structure_Å": "C1 0.00 0.00 3.19; H2 -0.79 0.40 3.83; H3 0.57 -0.84 3.59; H4 -1.00 -0.53 2.16; C5 0.71 0.96 2.40; O6 0.08 2.05 2.05; O7 1.94 0.72 2.05; O8 -1.92 -0.77 1.53; Pt(s) -0.10 2.25 0.01; Pt(s) 2.53 1.09 0.08; Pt(s) -2.03 -2.29 0.08; Pt(s) -2.41 0.58 0.04"}}, "run_times": ["a search for a fragment's poses with the learned potential PET-MAD (83 atoms): 870 s on 16 vCPUs (Intel Xeon).", "a search for a step's saddles with the learned potential PET-MAD (84 atoms): 1,093 s on 16 vCPUs (AMD EPYC).", "rev-vdW-DF2 search for a saddle and its ends in our DFT code, with the learned potential PET-MAD choosing the steps (84 atoms): 1,905 s on 16 vCPUs (Intel Xeon).", "rev-vdW-DF2 relaxation of a slab in our DFT code (76 atoms): 85 s on 16 vCPUs (Intel Xeon).", "rev-vdW-DF2 single point on a slab in our DFT code, with a search for lower electronic states, 3 runs (76 to 84 atoms): 26 to 687 s each on 16 vCPUs (AMD EPYC, Intel Xeon).", "r²SCAN+rVV10 single point on a slab in our DFT code, with a search for lower electronic states, 2 runs (76 to 84 atoms): 201 to 268 s each on 16 vCPUs (AMD EPYC).", "optB88-vdW single point on a slab in our DFT code, with a search for lower electronic states, 2 runs (76 to 84 atoms): 87 to 106 s each on 16 vCPUs (AMD EPYC, Intel Xeon).", "RPBE single point on a slab in our DFT code, with a search for lower electronic states, 2 runs (76 to 84 atoms): 88 to 258 s each on 16 vCPUs (Intel Xeon).", "searches for saddles and their ends with a learned potential, and not DFT (84 atoms): 34 s on one shared H100.", "rev-vdW-DF2 force constants of an adsorbate by finite differences in our DFT code, 2 runs (84 atoms): 594 to 1,485 s each on 16 vCPUs (AMD EPYC)."]}